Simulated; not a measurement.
{"formula": "Sb2Te2Se", "space_group": "R-3m", "property": "point defect", "of": {"defect": "interstitial Te"}, "method": {"name": "DD-RSH-CAM supercell at one k-point, with the atoms held where r²SCAN+rVV10 left them after a search in PBEsol, and corrected for its size", "program": "VASP 6.6.1, with our DFT code for the band gap and the permittivities, and pydefect 0.10.1 for the correction", "known_error": "This sort of defect wasn't checked systematically, but donors' levels deeper than 0.1 eV were 0.4 eV from measured ones on average, and anion vacancies' 0.2 eV."}, "notes": ["Those differ slightly, which adds to the error of any difference between the runs, and can by itself fail a check.", "Each charge's spin was chosen in PBEsol, at a k-point that splits degenerate levels, so a higher one may be the true one. Only its likeliest places were calculated, so a lower one may have been missed. Only the nearest neighbours are listed, so longer bonds may be left out.", "The remaining notes are on the crystal's structure and ground state.", "The ground state's two gaps alone don't show whether spin–orbit coupling has inverted the bands.", "Without spin–orbit coupling, a narrow gap in r²SCAN+rVV10 of a compound of Sb, Te, Hg or Tl can be too wide as well as too narrow.", "With spin–orbit coupling a gap in r²SCAN+rVV10 is usually too narrow, unless the bands are inverted, so it needn't be nearer the real one than the gap without."], "caution": "Some of these results are doubtful; see the notes after them.", "structure": {"cell": {"a": 4.199, "c": 30.499}, "sites": [["Sb", "6c", 0, 0, 0.3919], ["Te", "6c", 0, 0, 0.218], ["Se", "3a", 0, 0, 0]], "relaxed_in": "r²SCAN+rVV10", "starting_structure": "a measured one from the Crystallography Open Database"}, "values": {"host_band_gap_eV": 0.21, "stable_charges": [0], "further_charges_may_be_stable": true, "transition_levels": []}, "ground_state": {"method": "r²SCAN+rVV10", "program": "our DFT code", "energy_above_hull_meV_per_atom": 0, "magnetic_order": "none"}, "notes_on_the_results": {"notes": ["Charges from +2 to −2 were calculated, in a supercell of 50 atoms whose images lie 11.1 Å apart. There, at one mean-value k-point, away from Γ, VASP relaxed 24 defect structures with PBEsol, and then, with r²SCAN+rVV10, the best at each charge that the defect held. A relaxation stops, often at its first step in the second functional, once it is predicted to gain under 4 meV more in the first or 8 meV in the second, and that gain is counted. One that runs out of steps may have up to 50 meV left. The size correction (after Kumagai and Oba) uses a static permittivity of 20 to 151 by axis, from our DFT code's perturbation theory with r²SCAN. That functional gives this crystal a direct gap of only 0.21 eV, so the permittivity is a rough one, from a coarse k-mesh that avoids the points of high symmetry.", "VASP then ran DD-RSH-CAM on five of the defect's structures and on the perfect cell, with the atoms held. Those are the states that were stable in r²SCAN or might become so, and the hybrid hasn't tested any other charge. The valence-band top is the perfect cell's highest level, moved by r²SCAN's step from its k-point to the true top, and the gap of 0.2 eV is DD-RSH-CAM's by our DFT code. These values leave out spin–orbit coupling, which narrows the ground state's gap by 0.11 eV. DD-RSH-CAM's share of exact exchange falls from 100% at short range to 4% at long range, which is the inverse of the crystal's electronic permittivity, and is half way between at 0.4 Å.", "A carrier is widely spread in the hybrid. In so small a cell its exchange with itself and the size correction then make its level too deep, so that isn't settled.", "A charge of +1 isn't counted, since its last carriers are probably the band's own, which only so small a cell holds near the defect.", "As the Fermi level rises through the gap, the defect's charge seems to go from +1 to 0. (+1/0) isn't settled, and came out 0.01 eV above the valence-band top and 0.20 eV below the conduction-band bottom. No negative state was found to be stable in the gap (though the crossing (0/−1) lies only 0.35 eV inside the conduction band).", "Counting from the valence-band top, the study from r²SCAN+rVV10's energies, in HSE06's gap of 0.3 eV, has no level in the gap.", "At a charge of 0, it has 3 Te at 2.73 to 3.27 Å and 1 Sb at 2.84 Å, and one Te atom has moved 1.4 Å away from it. At a charge of +1, with one unpaired electron and 32% of the atoms' spin on one Te, it has 1 Te at 2.67 Å and 1 Sb at 2.90 Å, and one Te atom has moved 1.2 Å away from it.", "At a charge of +1 a carrier has a wide orbital, which in so small a cell gains up to 0.06 eV too much by exchange with itself, so it may be bound that much less.", "Not every starting structure settled in the search for a distortion that traps a hole at a charge of −2, so a lower state at a charge of −1 may have been missed.", "The remaining notes are on the crystal's structure and ground state.", "Learned potentials relaxed some other structures of this formula and put them higher, and DFT didn't calculate them, so one may still be lower."]}, "run_times": {"this_property": ["Our DFT code, r²SCAN DFPT permittivity and Born charges with their ground state (5 atoms, 338 k-points, further k-points of its own for the field's response): 42 s on 16 vCPUs (AMD EPYC).", "Our DFT code, RPA@r²SCAN dielectric matrix at one q-point with its ground state (5 atoms, 4 k-points, 648 empty bands, 150 eV screening cutoff): 6 s on 16 vCPUs (AMD EPYC).", "Our DFT code, DD-RSH-CAM single point (5 atoms, 100 k-points): 19 s on 16 vCPUs (AMD EPYC).", "Our DFT code, DD-RSH-CAM's screened stand-in single point with band energies, 4 runs (5 atoms, 100 k-points): from 35 s to 47 s (both of those: bands at 3 k-points) on 16 vCPUs (AMD EPYC), summing to 2.6 min.", "Our DFT code, r²SCAN single point, 2 runs (5 atoms): 6 s (100 k-points) and 8 s (338 k-points) on 4 vCPUs (AMD EPYC).", "Our DFT code, r²SCAN single point with band energies, 4 runs (5 atoms): from 3 s (121 k-points, bands at 4 k-points) to 10 s (169 k-points, bands at 88 k-points) on 4 vCPUs (AMD EPYC), summing to 22 s.", "Our DFT code, HSE06 single point with band energies, 4 runs (5 atoms, 100 k-points): from 37 s (bands at 3 k-points) to 56 s (bands at 4 k-points) on 16 vCPUs (AMD EPYC), summing to 3.1 min.", "Our DFT code, r²SCAN DFPT permittivity and Born charges with their ground state (5 atoms, 64 k-points): 3.5 min on 4 vCPUs (AMD EPYC).", "Our DFT code, r²SCAN DFPT Γ-point phonons with their ground state (5 atoms, 64 k-points): 4.2 min on 4 vCPUs (AMD EPYC).", "pydefect, finite-size charge corrections, 23 runs: 2 to 3 s each on 4 vCPUs, summing to 54 s.", "Its runs, timed or not, include those on the perfect crystal, and the semilocal search for the defect's structures."]}}